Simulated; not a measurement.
{"material": "amorphous Al₂O₃ on SiGe", "family": "amorphous insulators on silicon, germanium and other cubic channels", "design": {"channel": "SiGe", "host": "Al", "guest": "Al", "share": 0.5, "nitrogen": 0}, "what": "band alignment of amorphous Al₂O₃ and SiGe(001), as the mean of 10 stacks", "method": "A stack is periodic, with two abrupt interfaces on SiGe(001), and has no native oxide, interlayer or hydrogen. No fixed charge is added. The insulator has just enough extra anions to take the electrons of the faces' cut bonds. The channel is an unstrained, ordered cell of eight atoms, and not a random alloy. The insulator was melted and quenched between the faces by the learned potential PET-MAD, with every mass set to 25 u, under restraints that keep the channel whole, its back bonds free of anions, the anions apart and the film unpolarised. Then r²SCAN relaxed it for up to about eight steps at one k-point, with the channel's inner planes held, and lined up the two sides by the potentials at their atoms. The insulator's edges are medians over 6 cells of the glass alone, which PET-MAD quenched and r²SCAN relaxed. They are from PBE0 with 1/ε∞ of exact exchange, in one snapshot of PET-MAD's zero-point and 300 K vibrations. The channel's edges are HSE06's at r²SCAN's lattice, with the valence edge raised as spin–orbit coupling raises r²SCAN's. The code is our DFT code, but for the channel's lattice and spin–orbit shift and the glass's ε∞, which are VASP's. VASP is version 6.6.1, in our patched build r9 for the channel, and our patched build r10 for the permittivity. Stacks and cells of the glass are tested by their structures, with limits of our own, and those that fail are left out of the means. A stack fails if no chain of bonds leads through its insulator, if it holds a molecule of N₂, or if it partly crystallised. A cell of the glass fails for either of the last two reasons, and also counts as partly crystallised if neighbouring cations' bond-order vectors q₆ overlap by over 0.5 on average. One with a bond between two anions is also run in r²SCAN on 2×2×2 k-points, and fails unless it has a gap of at least 0.5 eV there. Any that fail several tests are counted under only one. The method's own check against measurements was made without these tests. PET-MAD gives forces in two ways, as the gradient of its energy and by a quicker direct prediction, which needn't agree with it. The glass alone was quenched with the gradient. The stacks, and the glasses in the method's own check against measurements, were quenched with the direct forces. On average, the middles of the stacks' films are 92% as dense as the glass. In 1 of the 10 stacks that count, the potential bends inside the channel as if that had lost electrons to the film. The optical permittivity is from r²SCAN in VASP.", "check_against_measurements": {"summary": "This method failed its check, against internal photoemission from one group on 12 channels and photoemission from seven groups on silicon. Between channels, a change in the insulator's conduction edge over the channel's valence edge was 0.68 eV off (root mean square), where 0.5 was allowed and predicting no change gives 0.70. A change of insulator was 0.69 eV off for electrons, against 0.64, and 0.87 for holes, against 0.92. Without silica, both were about twice as far off as predicting no change. Against internal photoemission, the conduction edges of insulators other than silica lay 0.5 eV too low on silicon, on average, and 0.5 eV too high on germanium. Barriers for holes were 0.7 eV too high on average, and Al₂O₃'s and HfO₂'s on silicon 0.9 to 2.3 eV too high. Nine of the alloy channels weren't compared, SiGe among them. The channel's gap, which the barrier for electrons subtracts, is unchecked, as are the density, the permittivity and the bonds.", "properties": {}}, "caveats": ["The potential feels no long-range field, and it sets where the ions near the interface end up, and so the interface's dipole. Melting eight pairs again in r²SCAN moved their mean barriers by up to 0.7 eV, and the standard errors leave that out.", "A stack has a gap if r²SCAN gives it over 0.3 eV at its one k-point. The others are averaged in, and the mean is unsound if they are the majority.", "By our own rule, a cell is partly crystallised if its cations' strongest Bragg peak is over half a perfect crystal's. Glassy ones have 0.15 to 0.4 of it, and some lie between.", "The hybrid's gaps of these glasses can miss those of real films by about 2 eV either way. Silica's is 9.9 eV against a measured 8.9 (Afanas'ev and Stesmans, 2000)."], "percent_of_stacks_with_a_gap": 90.0, "channel_gap_ev": 0.881, "values": {"electron_barrier_ev": 2.252, "hole_barrier_ev": 3.885, "insulator_gap_ev": 7.017, "density_g_cm3": 3.015, "optical_permittivity": 2.713}, "standard_errors_of_sampling": {"electron_barrier_ev": 0.142, "hole_barrier_ev": 0.162, "insulator_gap_ev": 0.082, "density_g_cm3": 0.067, "optical_permittivity": 0.039}, "standard_deviation_between_stacks_ev": 0.447, "with_the_glass_edges_from": {"r2scan": {"electron_barrier_ev": 1.458, "hole_barrier_ev": 1.985}, "hse06": {"electron_barrier_ev": 1.669, "hole_barrier_ev": 2.841}, "dielectric_dependent_pbe0_at_rest": {"electron_barrier_ev": 2.399, "hole_barrier_ev": 4.075}}, "tests_of_the_structures": {"stacks": {"calculated": 10, "passed": 10}, "cells_of_the_glass": {"calculated": 6, "passed": 6}}, "definitions": "The barrier for holes is the channel's valence edge less the insulator's, and that for electrons is the insulator's conduction edge less the channel's. By our own rule, the glass's valence edge passes over one filled level for every 20 anions, which in oxides usually puts it 0.2 to 0.7 eV under the highest, and with nitrogen can put it further. Its conduction edge passes over up to as many empty levels that are spread over fewer than ten atoms.", "run_times": ["r²SCAN and HSE06 on the channel's crystal in our DFT code (8 atoms): 40 s on 16 vCPUs (AMD EPYC).", "melt and quench of the insulator on the channel with PET-MAD, 10 runs (249 atoms): 605 to 2,844 s each on 16 vCPUs (AMD EPYC, Intel Xeon).", "r²SCAN relaxation of the stack in our DFT code, 10 runs (249 atoms): 119 to 431 s each on 16 vCPUs (AMD EPYC, Intel Xeon).", "melt, quench and vibrations of the glass with PET-MAD, on its energy's gradient, 6 runs (125 atoms): 4,815 to 4,886 s each on 4 vCPUs (AMD EPYC).", "r²SCAN relaxation of the glass in our DFT code, 6 runs (125 atoms): 53 to 286 s each on 16 vCPUs (AMD EPYC).", "levels of the glass in our DFT code, once with HSE06 and twice with dielectric-dependent PBE0, 6 runs (125 atoms): 140 to 307 s each on 16 vCPUs (AMD EPYC, Intel Xeon)."]}